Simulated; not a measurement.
{"formula": "CaLa4Si3O13", "space_group": "P6_3", "property": "large polarons", "method": {"name": "r²SCAN, by Fröhlich's model and Feynman's solution of it, from the band masses, the Born charges and the vibrations at Γ", "program": "dft", "known_error": "In our tests on six simple semiconductors and halides, the electrons' coupling lay within 20% of the value that follows from measurements in five (listed by Devreese, arXiv:cond-mat/0004497) and was half of it in CuCl (whose measured phonon we took from memory), and holes, edges of d or f bands and compounds of Pb, Bi or Po weren't tested."}, "notes": ["Masses are in electron masses, at the polar phonons' energy from each band edge, and α is the Fröhlich coupling. The model leaves out short-range forces, which can trap a carrier whatever its α.", "Here k is in the reciprocal vectors of the cell that is given.", "The remaining notes are on the crystal's structure and ground state.", "The gap in r²SCAN is typically 20 to 30% too narrow, by our tests."], "structure": {"cell": {"a": 9.653, "c": 7.143}, "sites": [["Ca", "2b", "1/3", "2/3", 0.0074], ["La", "2b", "1/3", "2/3", 0.5063], ["La", "6c", 0.0141, 0.769, 0.2539], ["Si", "6c", 0.0301, 0.6268, 0.7524], ["O", "2a", 0, 0, 0.212], ["O", "6c", 0.0713, 0.7541, 0.9237], ["O", "6c", 0.1023, 0.7379, 0.5648], ["O", "6c", 0.1285, 0.5314, 0.7724], ["O", "6c", 0.1619, 0.4906, 0.2421]], "relaxed_in": "r²SCAN", "starting_structure": "a calculated one from the Materials Project"}, "values": {"electron_frohlich_coupling": 4.77, "electron_polaron_binding_meV": 267, "electron_polaron_mass_m_e": null, "hole_frohlich_coupling": 9.09, "hole_polaron_binding_meV": null, "hole_polaron_mass_m_e": null, "mean_longitudinal_polar_phonon_meV": 52}, "ground_state": {"method": "r²SCAN", "program": "dft", "energy_above_hull_meV_per_atom": 0, "magnetic_order": "none"}, "notes_on_the_results": {"notes": ["ε∞ is 3.54 and ε₀ is 17.2, and 1/ε∞ − 1/ε₀, as a mean over directions, is 0.224. The longitudinal polar modes that screen most lie between 28 and 123 meV. One mean stands for them only roughly.", "Electrons, at Γ: the conductivity mass is 2.3, and α uses ⟨√m⟩² = 1.5. Summed over the polar modes, α is 4.77, and with a mean phonon of 52 meV the length √(ħ/2mω) is 6.9 Å. The polaron is bound by 267 meV, and its mass is 8.2. Another valley at a point near k = (0.5, 0, 0.46), 0.12 eV further from the gap, is left out. By another interpolation of the bands, summed over the whole zone with any other valleys, the conductivity mass is about 2.9 instead, so the polaron's mass counts as no value.", "Holes, at Γ: the conductivity mass is 3.8, and α uses ⟨√m⟩² = 5.5. Summed over the polar modes, α is 9.09, and with a mean phonon of 52 meV the length √(ħ/2mω) is 3.7 Å. The polaron is bound by 602 meV, and its mass is 530. With the band's anisotropy, the coupling adds to the polaron's mass, to first order, as α = 13.91 would in a round band. By direction and band, the masses run from about 1.4 to 21 or more, so one mass stands for them only roughly. The polaron's binding and mass count as no value, since so strongly coupled a carrier may well trap itself and hop, which a large polaron's model doesn't describe. Many carriers would lie further from the edge than the band was followed, so the conductivity mass and the polaron's mass are rough.", "Each band within 0.12 eV of an edge is calculated out to 0.4 Å⁻¹ from it, and interpolated smoothly between the calculated directions. The conductivity mass is from the carriers' mean squared speed in those bands, by Boltzmann's weights. Their kT is set to two fifths of the phonons' energy, so that a parabolic band's current would be carried at that energy.", "For the coupling and the range of masses, a band is taken as a parabola in each direction, which understates α and the polaron's mass where it flattens further out. Where it doesn't reach the phonons' energy, the parabola is fitted where it comes nearest to that, and is rough. In the coupling, a split-off band counts by its Boltzmann factor at 300 K, or is left out if it's over 0.04 eV away and flat in some direction. A polaron's mass is the conductivity mass times the factor that Feynman's whole solution gives for the ellipsoid that best fits its band."]}, "run_times": {"this_property": ["r²SCAN DFPT Γ-point phonons, permittivity and Born charges with their ground state (42 atoms, 36 k-points, further k-points of its own for the field's response): 3.3 min on 16 vCPUs (AMD EPYC).", "r²SCAN single point with band energies, 4 runs (42 atoms, 36 k-points): from 15 s (bands at 8 k-points) to 66 s (bands at 49 k-points) on 16 vCPUs (Intel Xeon), summing to 1.9 min.", "Together these used 85 vCPU-minutes."]}}